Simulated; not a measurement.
{"formula": "SiSe2", "space_group": "P-4m2", "property": "one free layer's structure and bands, and the energy to peel it off the crystal", "method": {"name": "r²SCAN+rVV10, with HSE06 for the gap that is marked so", "program": "dft", "known_error": "In our tests its exfoliation energies lay within the wide scatter of measurements for three crystals and 35% under the one measurement for a fourth, the gaps of 11 monolayers were on average a fifth narrower than tunnelling spectra give on a substrate (which itself narrows them), and the ionisation energies of three dichalcogenides were within 0.15 eV of the usual values on a substrate, so that with the narrow gaps their affinities came out 0.4 to 0.6 eV too large, while wide-gap BN's ionisation energy was 1.5 eV too small. Those tests were all without HSE06."}, "notes": ["The layer's values leave out spin–orbit coupling.", "The shortest contact between the crystal's layers is Se–Se.", "The layer was relaxed with about 14 Å of vacuum between its images, keeping its symmetry, and wasn't tested for distortions or unstable vibrations. Its cell is converged to about 0.3% by its stress, with any steps made between relaxations in fixed cells.", "The space group and the ground state are the bulk crystal's, as are the sizes of the errors in the later notes, though their warnings about the method hold for the layer too.", "The remaining notes are on the crystal's structure and ground state.", "The gap in r²SCAN+rVV10 is typically 20 to 30% too narrow, by our tests."], "caution": "Some of these results are doubtful; see the notes after them.", "values": {"exfoliation_energy_meV_per_Å2": 16.3, "exfoliation_energy_meV_per_atom": 69, "layer_band_gap_eV": 1.47, "layer_gap_is_direct": false, "layer_least_direct_gap_eV": 1.91, "layer_valence_top_at": "X", "layer_conduction_bottom_at": "Γ", "layer_band_gap_hse06_eV": 2.02, "layer_ionisation_energy_eV": 5.1, "layer_electron_affinity_eV": 3.63, "layer_magnetic_order": "none", "layer_thickness_between_outermost_nuclei_Å": 2.91, "layer_strain_when_freed_percent": 0.0, "layer_spacing_in_the_crystal_Å": 5.87, "shortest_contact_between_layers_Å": 3.88}, "structure": {"free_layer": {"layer_group_in_its_standard_setting": "p-4m2", "cell": {"a": 3.557, "b": 3.557, "gamma": 90.0}, "columns": ["element", "x", "y", "height_Å"], "atoms": [["Si", 0.0, 0.0, 0.0], ["Se", 0.0, 0.5, -1.455], ["Se", 0.5, 0.0, 1.455]], "relaxed_in": "r²SCAN+rVV10"}, "bulk_crystal": {"cell": {"a": 3.557, "c": 5.87}, "sites": [["Si", "1a", 0, 0, 0], ["Se", "2g", 0, 0.5, 0.2483]], "relaxed_in": "r²SCAN+rVV10", "starting_structure": "a calculated one from the Alexandria database"}}, "ground_state": {"method": "r²SCAN+rVV10", "program": "dft", "energy_above_hull_meV_per_atom": 62, "magnetic_order": "none"}, "notes_on_the_results": {"notes": ["Where the edges lie is less sure than the gap, since other valleys may come close.", "In HSE06, by the DFT code, at the same positions and without spin–orbit coupling, the layer's gap is 2.02 eV, indirect by 0.47 eV. The crystal's gap in HSE06 is 1.81 eV.", "The remaining notes are on the crystal's structure and ground state.", "The crystal's relaxation began in space group P1 with 3 atoms in the primitive cell, and ended within 0.03 Å of the higher symmetry of space group P-4m2.", "The crystal lies 62 meV per atom above another structure of this formula, one built by analogy with a form of SiS₂, in space group P2_1/c.", "Another structure of this formula, a measured one (COD 2107125) in space group Ibam, whose strongest bonds, judged by their lengths, form chains, lies 47 meV per atom below the crystal."]}, "run_times": {"this_property": ["r²SCAN+rVV10 single point, 4 runs (3 atoms): from 5 s to 8 s (both of those: 245 k-points) on 4 vCPUs (AMD EPYC), summing to 24 s.", "r²SCAN+rVV10 relaxation in a fixed cell, 2 runs (3 atoms, 49 k-points, cell with vacuum, 4 steps): 7 to 8 s each on 4 vCPUs (AMD EPYC).", "r²SCAN+rVV10 single point with band energies, 2 runs (3 atoms, 49 k-points, cell with vacuum): 5 s (bands at 7 k-points) and 8 s (bands at 41 k-points) on 4 vCPUs (AMD EPYC).", "HSE06 single point with band energies, 2 runs (3 atoms): 10 s (216 k-points, bands at 1 k-point) and 13 s (98 k-points, bands at 3 k-points) on 16 vCPUs (AMD EPYC).", "Together these used 9.6 vCPU-minutes."]}}